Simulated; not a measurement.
{"formula": "Nb4NiAs", "space_group": "P4/mcc", "property": "plasma frequency and Fermi velocity", "method": {"name": "r²SCAN", "program": "The DFT code and BoltzTraP2 26.3.1", "known_error": "In our tests on 28 metals, its plasma frequencies missed the measured ones by 13% in the median and were mostly too high, most of all in the magnets Fe and FeSn, at 1.7 and 2.6 times the measured."}, "notes": ["BoltzTraP2 interpolated the bands from 684 irreducible k-points. The sums over the Fermi surface are at 300 K, without spin–orbit coupling. The plasma frequency is Drude's, unscreened. All electrons are taken to have one mean free path λ, which isn't calculated. Correlations that make electrons heavier are left out."], "structure": {"cell": {"a": 6.224, "c": 5.052}, "sites": [["Nb", "8m", 0.1513, 0.3325, 0], ["Ni", "2a", 0, 0, 0.25], ["As", "2c", 0.5, 0.5, 0.25]], "relaxed_in": "r²SCAN", "starting_structure": "a calculated one from the Alexandria database"}, "values": {"plasma_frequency_eV": 2.49, "rms_fermi_velocity_1e5_m_per_s": 2.29, "resistivity_times_mean_free_path_1e-16_ohm_m2": 19.7, "lowest_plasma_frequency_eV": 1.94, "highest_plasma_frequency_eV": 3.31, "resistivity_times_mean_free_path_along_best_axis_1e-16_ohm_m2": 11.8, "resistivity_times_mean_free_path_along_worst_axis_1e-16_ohm_m2": 29.8}, "ground_state": {"method": "r²SCAN", "program": "dft", "energy_above_hull_meV_per_atom": 82, "magnetic_order": "none"}, "notes_on_the_results": {"notes": ["The plasma frequency is 1.94 eV in the ab plane and 3.31 along c, with a root mean square of 2.49. On their own k-mesh, these sums have 0.73 states per eV and atom at the Fermi level.", "The resistivity times λ is 29.8 × 10⁻¹⁶ Ω m² in the ab plane and 11.8 along c, with a harmonic mean of 19.7."]}, "run_times": {"this_property": ["r²SCAN single point with band energies (12 atoms, 250 k-points, bands at 48 k-points): 39 s on 4 vCPUs (Intel Xeon).", "r²SCAN single point with band energies, 6 runs (12 atoms, 250 k-points): from 8 s (bands at 273 k-points) to 32 s (bands at 684 k-points) on 16 vCPUs, summing to 1.7 min.", "BoltzTraP2, band interpolation and Boltzmann transport, 4 runs (12 atoms, 8 bands): from 3 s (48 irreducible k-points) to 6 s (684 irreducible k-points) on 4 vCPUs (AMD EPYC), summing to 15 s.", "Together these used 31 vCPU-minutes."]}}